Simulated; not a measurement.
{"material": "amorphous Sb₄₆Ge₂₀Se₃₄", "family": "selector and phase-change alloys", "design": {"base": "Sb", "second": "Ge", "second_percent": 20, "third": "Se", "third_percent": 34, "fourth": null, "fourth_percent": 0}, "nominal_atomic_percent": {"Ge": 20.0, "Sb": 46.0, "Se": 34.0}, "method": "One cell of this glass, which learned potentials quenched from the melt and DFT then relaxed. One cell's values scatter about the glass's. The melts were cooled under a load, which was chosen to bring six trial glasses near their measured densities. So fast a quench leaves more disorder than a real glass has, and the composition may really crystallise or unmix. VASP then calculated the cells in r²SCAN+rVV10 at one k-point, without spin. A cell counts as relaxed if no force is over 0.15 eV/Å. A learned potential proposes how the ions follow a strain or a field, and directions in which it slides are pinned. That can leave one cell's modulus a fifth too high. The moduli are Voigt's averages, an upper bound. Neighbours are counted within 0.4 Å of the sum of their covalent radii but not across four-membered rings, and their means are over the atoms. The mean bond length averages each kind of bond's median. The formation energy is from the elements' crystals and molecules, whose runs had their own cutoff and k-meshes, with no correction. The electrons' responses are plain r²SCAN's. The spectrum is of independent electrons on a finer mesh, with the empty bands raised by HSE06's shift. Tauc's line is fitted where α is 100,000 to 400,000 per cm. The index is at 1550 nm, from that spectrum alone. The index leaves out the defects' absorption, below the Tauc gap or under 0.25 eV in r²SCAN. A nearly gapless cell's index can be a fifth from the others'.", "check_against_measurements": {"summary": "Against measurements on chalcogenide films and glasses, this method's mean error, and its root-mean-square error in a change, were: density 3% low and 4% (32 cases, and 1 with no value); Young's modulus 14% low and 20% (32 cases); index 7% high and 11% (18 cases); dielectric constant κ 4% high and 24% (8 cases, and 2 with no value); Tauc gap 22% low and 29% (27 cases). Over amorphous materials of all sorts, they were 1% high and 2% for 50 bond lengths, and 1% high and 13% for 53 coordination numbers. Between like materials the Tauc gap did no better than predicting no change. There were too few cases to judge dielectric constant κ. No formation energy or thermal conductivity was compared.", "properties": {"density": {"bar": "met", "least_change_taken_as_resolved": "10%"}, "Young's modulus": {"bar": "missed, with an error in a change of 20%, against a bar of 13% and 44% for predicting no change", "least_change_taken_as_resolved": "22%"}, "refractive index": {"bar": "missed, with an error in a change of 11%, against a bar of 3.5% and 22% for predicting no change", "least_change_taken_as_resolved": "13%"}, "mean bond length": {"bar": "missed, with an error in a change of 2.7% among films, against a bar of 2% and 22% for predicting no change", "least_change_taken_as_resolved": "4%"}, "mean coordination number": {"bar": "missed, with an error in a change of 13% (15% among films), against a bar of 10% and 69% for predicting no change", "least_change_taken_as_resolved": "17%"}}, "failed": {"Tauc gap, between like materials": "an error in a change of 29%, against a bar of 9% and 24% for predicting no change"}}, "atoms_in_the_cell": {"Ge": 20, "Sb": 46, "Se": 34}, "density_g_per_cm3": 5.472, "youngs_modulus_gpa": 30.241, "mean_coordination": 2.92, "mean_bond_length_angstrom": 2.675, "formation_energy_ev_per_atom": -0.03, "refractive_index": 4.873, "bulk_modulus_gpa": 21.415, "shear_modulus_gpa": 11.956, "hse06_gap_between_levels_at_gamma_ev": 0.278, "failures": ["It gave no response to a field. Its gap in r²SCAN is under 0.25 eV, which is too narrow for a finite field."], "structure_from_the_learned_potential": {"cubic_cell_side_angstrom": 14.239, "positions_angstrom": {"Ge": [[6.251, 4.243, 5.682], [12.41, 7.612, 9.686], [7.762, 4.317, 13.613], [4.175, 10.772, 13.536], [6.196, 8.687, 5.09], [7.849, 11.95, 14.073], [10.717, 7.466, 4.667], [10.771, 10.919, 9.333], [10.058, 3.409, 13.209], [3.985, 14.111, 2.535], [2.368, 11.462, 10.838], [5.405, 0.818, 4.452], [1.21, 10.934, 7.368], [8.146, 3.175, 8.778], [7.123, 0.354, 7.899], [12.892, 5.182, 6.845], [2.533, 3.192, 12.397], [12.456, 5.17, 2.994], [8.422, 1.863, 1.568], [4.661, 5.727, 7.093]], "Sb": [[13.826, 8.993, 11.444], [12.414, 10.634, 1.906], [6.087, 6.973, 11.093], [9.904, 0.817, 13.853], [2.282, 3.208, 4.358], [3.518, 3.983, 0.49], [0.972, 5.144, 1.897], [12.767, 11.581, 4.65], [11.049, 3.226, 4.384], [1.859, 8.921, 2.204], [4.996, 11.607, 11.026], [1.685, 13.925, 9.931], [1.525, 7.02, 12.37], [3.175, 1.154, 6.496], [4.722, 6.529, 13.677], [11.305, 0.487, 7.597], [14.007, 13.081, 7.938], [10.097, 9.492, 13.16], [12.529, 1.449, 0.654], [4.085, 3.249, 10.207], [5.303, 12.938, 0.391], [2.121, 0.61, 12.962], [1.866, 2.892, 8.389], [1.66, 9.324, 9.434], [10.114, 10.004, 5.136], [6.117, 10.771, 3.415], [0.483, 13.447, 2.997], [3.744, 11.505, 6.667], [9.82, 12.021, 1.898], [10.921, 0.202, 10.538], [13.37, 3.5, 10.179], [0.028, 7.537, 0.493], [2.053, 1.435, 1.639], [4.926, 0.111, 12.19], [10.052, 6.639, 10.502], [10.527, 3.822, 10.629], [0.24, 4.467, 12.62], [3.762, 6.062, 9.641], [8.821, 5.767, 5.709], [8.654, 10.023, 10.722], [4.523, 8.874, 1.134], [8.663, 9.512, 2.66], [9.254, 13.355, 4.547], [4.204, 13.576, 8.545], [7.665, 9.5, 7.171], [4.867, 9.479, 8.391]], "Se": [[10.717, 5.061, 7.654], [0.365, 9.899, 5.387], [13.622, 3.113, 6.063], [7.069, 6.202, 0.582], [13.048, 6.758, 5.026], [7.493, 9.557, 13.857], [11.864, 1.056, 3.211], [11.829, 4.037, 0.458], [6.511, 2.421, 0.179], [2.756, 12.136, 3.112], [7.424, 0.13, 2.886], [12.382, 12.134, 10.603], [13.555, 12.662, 0.727], [2.353, 4.889, 6.593], [4.082, 7.994, 6.228], [9.04, 1.717, 6.802], [10.56, 6.973, 13.052], [4.919, 3.257, 3.762], [9.847, 12.527, 7.759], [8.485, 12.432, 11.759], [10.859, 6.918, 2.351], [6.926, 6.807, 3.923], [14.103, 6.237, 8.632], [6.969, 4.539, 11.351], [11.875, 9.264, 7.991], [5.747, 2.595, 7.526], [1.82, 11.069, 13.148], [7.068, 12.182, 5.481], [13.131, 1.233, 11.563], [7.683, 6.909, 7.79], [0.872, 0.016, 5.873], [8.828, 3.766, 2.868], [7.77, 1.175, 10.135], [2.361, 6.671, 3.48]]}}, "structure_relaxed_by_dft": {"cubic_cell_side_angstrom": 14.351, "positions_angstrom": {"Ge": [[6.331, 4.218, 5.682], [12.55, 7.7, 9.654], [7.765, 4.326, 13.722], [4.072, 10.862, 13.687], [6.146, 8.692, 5.141], [8.039, 12.19, 14.052], [10.734, 7.482, 4.563], [10.952, 11.059, 9.36], [10.074, 3.432, 13.319], [4.018, 14.303, 2.46], [2.321, 11.624, 11.045], [5.405, 0.819, 4.44], [1.24, 10.971, 7.511], [8.194, 3.267, 8.915], [7.297, 0.366, 8.015], [12.986, 5.323, 6.802], [2.521, 3.188, 12.492], [12.529, 5.192, 2.868], [8.453, 1.874, 1.578], [4.767, 5.7, 7.18]], "Sb": [[13.887, 9.031, 11.504], [12.535, 10.646, 2.187], [6.205, 7.002, 11.085], [9.926, 0.824, 13.953], [2.267, 3.329, 4.509], [3.577, 3.977, 0.5], [1.073, 5.14, 1.928], [13.18, 11.789, 4.77], [11.109, 3.317, 4.354], [2.049, 8.918, 2.331], [4.984, 11.783, 11.215], [1.724, 14.077, 9.981], [1.52, 7.154, 12.485], [3.294, 1.201, 6.636], [4.821, 6.555, 13.636], [11.404, 0.482, 7.72], [14.202, 13.181, 8.027], [10.259, 9.641, 13.166], [12.551, 1.428, 0.672], [4.088, 3.234, 10.294], [5.346, 12.954, 0.48], [2.085, 0.555, 13.101], [1.852, 2.867, 8.495], [1.697, 9.444, 9.635], [9.942, 9.984, 5.006], [5.979, 10.718, 3.368], [0.448, 13.628, 3.154], [3.776, 11.561, 6.806], [9.849, 11.768, 2.088], [11.027, 0.223, 10.703], [13.415, 3.59, 10.348], [0.183, 7.63, 0.61], [2.195, 1.601, 1.464], [4.91, 0.117, 12.458], [10.174, 6.748, 10.499], [10.553, 3.915, 10.707], [0.274, 4.56, 12.794], [3.821, 6.055, 9.721], [8.888, 5.745, 5.754], [8.836, 10.097, 10.699], [4.595, 8.883, 1.049], [8.416, 9.332, 2.6], [9.268, 13.382, 4.466], [4.253, 13.643, 8.692], [7.694, 9.586, 7.129], [4.917, 9.514, 8.481]], "Se": [[10.828, 5.203, 7.693], [0.544, 9.968, 5.442], [13.715, 3.252, 6.019], [7.148, 6.283, 0.504], [13.07, 6.854, 4.942], [7.68, 9.741, 13.844], [11.884, 1.082, 3.262], [11.919, 4.055, 0.37], [6.495, 2.46, 0.261], [2.721, 12.351, 3.105], [7.427, 0.113, 2.861], [12.45, 12.277, 10.771], [13.501, 12.715, 0.933], [2.413, 4.88, 6.693], [4.093, 8.002, 6.379], [9.19, 1.772, 6.953], [10.771, 7.121, 13.045], [4.939, 3.257, 3.792], [10.03, 12.588, 7.736], [8.539, 12.524, 11.604], [10.858, 6.943, 2.245], [6.844, 6.762, 4.023], [14.232, 6.31, 8.621], [6.861, 4.487, 11.482], [12.086, 9.438, 8.003], [5.878, 2.51, 7.503], [1.701, 11.13, 13.365], [7.076, 12.191, 5.4], [13.248, 1.306, 11.661], [7.731, 6.987, 7.783], [0.945, 0.062, 6.017], [8.925, 3.799, 2.794], [7.804, 1.275, 10.269], [2.402, 6.61, 3.637]]}}, "run_times": ["melt and quench on a learned NEP in LAMMPS, and an anneal on PET-MAD-S 1.6, 6 runs (100 atoms): 1,140 to 1,187 s each on 4 vCPUs (AMD EPYC).", "r²SCAN+rVV10 relaxation in VASP, 6 runs (100 atoms): 385 to 943 s each on 16 vCPUs (AMD EPYC, Intel Xeon).", "r²SCAN response to a field in VASP (100 atoms): 2,018 s on 16 vCPUs (Intel Xeon).", "r²SCAN+rVV10 force constants in VASP (100 atoms): 485 s on 16 vCPUs (AMD EPYC).", "r²SCAN+rVV10 elastic constants in VASP, 6 runs (100 atoms): 696 to 1,410 s each on 16 vCPUs (AMD EPYC, Intel Xeon).", "HSE06 levels in VASP, 4 runs (100 atoms): 170 to 268 s each on 16 vCPUs (AMD EPYC, Intel Xeon).", "r²SCAN optical spectrum in VASP, 4 runs (100 atoms): 399 to 824 s each on 16 vCPUs (AMD EPYC, Intel Xeon).", "r²SCAN response to a field in VASP, with no result, 3 runs: 98 to 4,379 s each on 16 vCPUs (AMD EPYC, Intel Xeon)."]}